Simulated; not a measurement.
{"formula": "Sc3IrIn2Al3", "space_group": "P-62m", "property": "relaxed structure and formation energy", "method": {"name": "r²SCAN", "program": "dft", "known_error": "On alloys and other crystals with few anions or none in our tests, it missed measured formation enthalpies by 0.05 eV per atom and volumes by 1.5% on average. Its competing phases and elements may have used any of our builds. Put on one zero, their energies agreed within 0.13 meV per atom in nine of ten, but about one magnetic run in fifty ended in another state."}, "notes": ["A learned potential took the relaxation's first steps, and DFT finished it. No distortion of lower symmetry was looked for, except any that an order of spins or orbitals brings, so the crystal may be unstable against one.", "The values with spin–orbit coupling rest on a further run, with no atom moved. All the others leave it out.", "The hull is built from a list of measured and predicted phases of these elements, in the same method. Most of those were relaxed by a learned potential and then loosely by DFT, which in a few left the potential's cell as it was.", "In our tests the cohesive energies of 22 transition metals missed by 0.4 eV per atom on average, and a compound carries its elements' errors in proportion.", "The states at the Fermi level are averaged over about 0.1 eV.", "Our list of phases has no other structure of this formula, so none was compared."], "values": {"formation_energy_eV_per_atom": -0.71, "energy_above_hull_meV_per_atom": 31, "cohesive_energy_eV_per_atom": 4.57, "band_gap_eV": 0.0, "states_at_fermi_level_per_eV_per_atom": 0.3, "unenhanced_sommerfeld_coefficient_mJ_per_K2_per_mol_of_atoms": 0.71, "density_g_per_cm3": 6.04, "volume_Å3_per_atom": 19.49, "magnetic_order": "none", "formation_energy_with_spin_orbit_eV_per_atom": -0.711, "band_gap_with_spin_orbit_eV": 0.0, "states_at_fermi_level_with_spin_orbit_per_eV_per_atom": 0.3, "dimensions_of_bonding": 3, "is_polar": false, "nearest_neighbours_Å": {"Ir–Al": 2.62, "In–Al": 2.76, "Sc–Ir": 2.76}, "neighbours": {"Sc": "1 Ir at 2.76 Å, 4 In at 2.99 Å, 6 Al (4 at 3.19 and 2 at 3.36 Å) and 4 Sc at 3.68 Å", "Ir": "6 Al at 2.62 Å and 3 Sc at 2.76 Å", "In": "3 Al at 2.76 Å and 6 Sc at 2.99 Å", "Al": "2 Ir at 2.62 Å, 2 Al at 2.71 Å, 2 In at 2.76 Å and 6 Sc (4 at 3.19 and 2 at 3.36 Å)"}, "lowest_mixture_of_other_formulas": [{"formula": "ScIn", "space_group": "P4/mmm", "share_of_atoms": 0.444, "formation_energy_eV_per_atom": -0.556, "structure_is_from": "the Materials Project"}, {"formula": "Sc2Ir3Al9", "space_group": "Cmcm", "share_of_atoms": 0.389, "formation_energy_eV_per_atom": -0.897, "structure_is_by_analogy": true}, {"formula": "Sc2IrAl3", "space_group": "P6_3/mmc", "share_of_atoms": 0.167, "formation_energy_eV_per_atom": -0.87, "structure_is_from": "OQMD"}], "energy_above_that_mixture_meV_per_atom": 31}, "structure": {"cell": {"a": 6.939, "c": 4.206}, "sites": [["Sc", "3f", 0.3971, 0, 0], ["Ir", "1a", 0, 0, 0], ["In", "2d", "1/3", "2/3", 0.5], ["Al", "3g", 0.7741, 0, 0.5]], "relaxed_in": "r²SCAN", "before_relaxation": {"source": "a calculated one from the Alexandria database", "space_group": "P-62m", "cell": {"a": 6.968, "c": 4.221}, "sites": [["Sc", "3f", 0.3972, 0, 0], ["Ir", "1a", 0, 0, 0], ["In", "2d", "1/3", "2/3", 0.5], ["Al", "3g", 0.7735, 0, 0.5]]}}, "notes_on_the_results": {"notes": ["The formation energy is relative to hcp Sc (ferromagnetic in r²SCAN, unlike the real metal; the moments lower that metal by about 40 meV per Sc atom), fcc Ir, tetragonal In and fcc Al.", "No lower state came from starting with parallel spins."]}, "run_times": {"relaxation_and_ground_state": ["The learned potential PET-MAD, first guess at the structure, which DFT may not use (9 atoms): 14 s on 4 vCPUs (AMD EPYC).", "r²SCAN single point, 5 runs (9 atoms): from 9 s (225 k-points, light settings) to 14 s (588 k-points) on 4 vCPUs (AMD EPYC), summing to 61 s.", "r²SCAN relaxation (9 atoms, 243 k-points, 4 steps): 16 s on 4 vCPUs (AMD EPYC).", "r²SCAN relaxation (9 atoms, 588 k-points, 4 steps): 11 s on 16 vCPUs (AMD EPYC).", "r²SCAN single point with band energies (9 atoms, 360 k-points, bands at 134 k-points): 9 s on 16 vCPUs (AMD EPYC).", "r²SCAN single point with density of states (9 atoms, 175 k-points, 1,400-point k-mesh for the density of states): 14 s on 4 vCPUs (AMD EPYC).", "r²SCAN+SOC single point with density of states (9 atoms, 175 k-points, 1,400-point k-mesh for the density of states): 21 s on 16 vCPUs (AMD EPYC).", "Together these used 18 vCPU-minutes."]}}